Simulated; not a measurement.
{"formula": "SbS8Cl3", "space_group": "P-1", "property": "effective masses", "method": {"name": "r²SCAN+rVV10 without spin–orbit coupling or phonons, as the bare bands' conductivity masses, averaged over each edge's carriers at 300 K", "program": "The DFT code and BoltzTraP2 26.3.1", "known_error": "We have no test on crystals of molecules, whose masses depend strongly on the functional, and whose real carriers often hop as small polarons."}, "notes": ["A carrier's mass is the harmonic mean over directions.", "The distance to the next band is the least at one k-point, among the states within 0.1 eV of the edge.", "Coordinates of k are in the reciprocal axes of the conventional cell.", "The remaining notes are on the crystal's structure and ground state.", "In a crystal of molecules, the gap in r²SCAN+rVV10 was typically 35 to 45% narrower than by G₀W₀ in our tests."], "values": {"electron_mass_mₑ": 2.9, "electron_masses_by_direction_mₑ": {"at 11° from [011]": 1.9, "at 12° from the normal to the bc plane": 3.3, "at 26° from [01−1]": 5.0}, "electron_density_of_states_mass_mₑ": 4.1, "effective_density_of_conduction_states_at_300_K_per_cm3": 2.1e+20, "conduction_bottom_at": "zone-boundary point k = (0.5, 0, 0)", "distance_to_the_next_conduction_band_eV": 0.03, "hole_mass_mₑ": 2.4, "hole_masses_by_direction_mₑ": {"at 13° from [01−1]": 0.95, "at 26° from [011]": 6.2, "at 4° from the normal to the bc plane": 20}, "hole_density_of_states_mass_mₑ": 5.6, "effective_density_of_valence_states_at_300_K_per_cm3": 3.3e+20, "valence_top_at": "near k = (0.13, −0.4, 0.08)", "distance_to_the_next_valence_band_eV": 0.29}, "structure": {"cell": {"a": 8.052, "b": 8.544, "c": 10.568, "alpha": 93.63, "beta": 107.73, "gamma": 111.98}, "sites": [["Sb", "2i", 0.1892, 0.4234, 0.1551], ["S", "2i", 0.0641, 0.2632, 0.5079], ["S", "2i", 0.1186, 0.1788, 0.861], ["S", "2i", 0.1625, 0.9903, 0.1813], ["S", "2i", 0.1612, 0.7365, 0.6489], ["S", "2i", 0.2898, 0.2997, 0.4425], ["S", "2i", 0.2958, 0.0669, 0.3877], ["S", "2i", 0.2894, 0.0461, 0.9099], ["S", "2i", 0.3483, 0.9877, 0.7419], ["Cl", "2i", 0.2293, 0.6153, 0.9961], ["Cl", "2i", 0.2434, 0.6505, 0.3278], ["Cl", "2i", 0.4871, 0.5416, 0.7901]], "relaxed_in": "r²SCAN+rVV10", "starting_structure": "a calculated one from the Materials Project"}, "ground_state": {"method": "r²SCAN+rVV10", "program": "dft", "energy_above_hull_meV_per_atom": 0, "magnetic_order": "none"}, "run_times": {"this_property": ["r²SCAN+rVV10 single point with band energies, 6 runs (24 atoms, 18 k-points): from 8 s (bands at 2 k-points) to 46 s (bands at 320 k-points) on 16 vCPUs (AMD EPYC), summing to 2.8 min.", "BoltzTraP2, band interpolation and Boltzmann transport (24 atoms, 8 bands, 572 irreducible k-points): 7 s on 4 vCPUs (AMD EPYC).", "Together these used 45 vCPU-minutes."]}}